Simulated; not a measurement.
{"formula": "YSc2AuC", "space_group": "P4/mmm", "property": "plasma frequency and Fermi velocity", "method": {"name": "r²SCAN", "program": "The DFT code and BoltzTraP2 26.3.1", "known_error": "In our tests on 28 metals, its plasma frequencies missed the measured ones by 13% in the median and were mostly too high, most of all in the magnets Fe and FeSn, at 1.7 and 2.6 times the measured."}, "notes": ["BoltzTraP2 interpolated the bands from 210 irreducible k-points. The sums over the Fermi surface are at 300 K, without spin–orbit coupling. The plasma frequency is Drude's, unscreened. All electrons are taken to have one mean free path λ, which isn't calculated. Correlations that make electrons heavier are left out."], "structure": {"cell": {"a": 4.44, "c": 4.944}, "sites": [["Y", "1a", 0, 0, 0], ["Sc", "2e", 0, 0.5, 0.5], ["Au", "1c", 0.5, 0.5, 0], ["C", "1b", 0, 0, 0.5]], "relaxed_in": "r²SCAN", "starting_structure": "a calculated one from the Alexandria database"}, "values": {"plasma_frequency_eV": 2.96, "rms_fermi_velocity_1e5_m_per_s": 3.55, "resistivity_times_mean_free_path_1e-16_ohm_m2": 21.5, "lowest_plasma_frequency_eV": 2.01, "highest_plasma_frequency_eV": 3.33, "resistivity_times_mean_free_path_along_best_axis_1e-16_ohm_m2": 17.5, "resistivity_times_mean_free_path_along_worst_axis_1e-16_ohm_m2": 40.3}, "ground_state": {"method": "r²SCAN", "program": "dft", "energy_above_hull_meV_per_atom": 57, "magnetic_order": "none"}, "notes_on_the_results": {"notes": ["The plasma frequency is 3.33 eV in the ab plane and 2.01 along c, with a root mean square of 2.96. On their own k-mesh, these sums have 0.52 states per eV and atom at the Fermi level.", "The resistivity times λ is 17.5 × 10⁻¹⁶ Ω m² in the ab plane and 40.3 along c, with a harmonic mean of 21.5."]}, "run_times": {"this_property": ["r²SCAN single point with band energies, 3 runs (5 atoms, 490 k-points): from 9 s (bands at 84 k-points) to 19 s (bands at 320 k-points) on 4 vCPUs (AMD EPYC), summing to 39 s.", "BoltzTraP2, band interpolation and Boltzmann transport, 2 runs (5 atoms, 4 bands): 5 s (84 irreducible k-points) and 6 s (210 irreducible k-points) on 4 vCPUs (AMD EPYC).", "Together these used 3.3 vCPU-minutes."]}}